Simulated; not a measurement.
{"formula": "Tl3La2CeTe6", "space_group": "C2/m", "property": "relaxed structure and formation energy", "method": {"name": "r²SCAN+rVV10", "program": "our DFT code", "known_error": "On compounds with a large volume per atom in our tests, it missed measured formation enthalpies by 0.06 eV per atom and volumes by 1.7% on average. Its competing phases and elements may have used any of our builds. Put on one zero, their energies agreed within 0.13 meV per atom in nine of ten, but about one magnetic run in fifty ended in another state."}, "notes": ["A learned potential took the relaxation's first steps, and DFT finished it. No distortion of lower symmetry was looked for, except any that an order of spins or orbitals brings, so the crystal may be unstable against one.", "The values with spin–orbit coupling rest on a further run, with no atom moved and the spins started along c. All the others leave it out. In our tests on six compounds, our DFT code and VASP differed by 0.01 eV per atom on average in the coupling's effect on the formation energy.", "The hull is built from a list of measured and predicted phases of these elements, in the same method. Most of those were relaxed by a learned potential and then loosely by DFT, which in a few left the potential's cell as it was.", "Without spin–orbit coupling, which lowers free atoms of Tl, Pb, Bi and Po, the cohesive energy is too high.", "A label such as Tl1 counts that element's sites, in the structure's order.", "Our list of phases has no other structure of this formula, so none was compared.", "r²SCAN leaves the 4f electron of trivalent Ce at the Fermi level, which can make an insulator a metal. A partly filled 4f shell has several states in r²SCAN, and a calculation can end in one that is up to 0.1 eV per atom above the lowest.", "r²SCAN+rVV10 can choose the wrong magnetic order, or give one to a crystal that really has none.", "The moment on Ce is the spin alone, without the orbital moment, which opposes the spin and is usually larger."], "caution": "Some of these results are doubtful; see the notes after them.", "structure": {"cell": {"a": 8.001, "b": 13.857, "c": 8.468, "beta": 108.36}, "sites": [["Tl", "2a", 0, 0, 0], ["Tl", "4g", 0, 0.3327, 0], ["La", "4h", 0, 0.1665, 0.5], ["Ce", "2d", 0, 0.5, 0.5], ["Te", "4i", 0.2443, 0, 0.7254], ["Te", "8j", 0.2403, 0.3345, 0.7245]], "relaxed_in": "r²SCAN+rVV10", "before_relaxation": {"source": "a calculated one from the Alexandria database", "space_group": "C2/m", "cell": {"a": 8.055, "b": 13.951, "c": 8.576, "beta": 108.25}, "sites": [["Tl", "2a", 0, 0, 0], ["Tl", "4g", 0, 0.3324, 0], ["La", "4h", 0, 0.1665, 0.5], ["Ce", "2d", 0, 0.5, 0.5], ["Te", "4i", 0.2436, 0, 0.7215], ["Te", "8j", 0.2386, 0.3348, 0.7205]]}}, "values": {"formation_energy_eV_per_atom": -1.295, "energy_above_hull_meV_per_atom": 0, "cohesive_energy_eV_per_atom": 4.2, "band_gap_eV": 1.01, "gap_is_direct": false, "least_direct_gap_eV": 1.02, "density_g_per_cm3": 6.7, "volume_Å3_per_atom": 37.13, "magnetic_order": "ferromagnetic", "kind_of_order_is_decided_in_this_method": false, "net_moment_μB_per_formula_unit": 1.0, "formation_energy_with_spin_orbit_eV_per_atom": -1.257, "band_gap_with_spin_orbit_eV": 0.92, "dimensions_of_bonding": 3, "is_polar": false, "nearest_neighbours_Å": {"Ce–Te": 3.2, "La–Te": 3.23, "Tl–Te": 3.46}, "neighbours": {"Tl1": "6 Te (4 at 3.46 and 2 at 3.48 Å) [TlTe₆ octahedron, angles 83 to 97°]", "Tl2": "6 Te (4 at 3.46 and 2 at 3.47 Å) [TlTe₆ octahedron, angles 83 to 97°]", "La": "6 Te at 3.23 Å [LaTe₆ octahedron]", "Ce": "6 Te (4 at 3.20 and 2 at 3.21 Å) [CeTe₆ octahedron]", "Te1": "1 Ce at 3.21 Å, 2 La at 3.23 Å and 3 Tl (2 at 3.46 and 1 at 3.48 Å)", "Te2": "1 Ce at 3.20 Å, 2 La at 3.23 Å and 3 Tl (2 at 3.46 and 1 at 3.47 Å)"}, "lowest_mixture_of_other_formulas": [{"formula": "TlLaTe2", "space_group": "R-3m", "share_of_atoms": 0.667, "formation_energy_eV_per_atom": -1.321, "structure_is_by_analogy": true}, {"formula": "TlCeTe2", "space_group": "R-3m", "share_of_atoms": 0.333, "formation_energy_eV_per_atom": -1.244, "structure_is_by_analogy": true}], "energy_above_that_mixture_meV_per_atom": 0}, "notes_on_the_results": {"notes": ["Through its 6 Te, each Tl shares edges with 6 Tl, 4 La and 2 Ce, and corners with 4 La and 2 Ce. Through its 6 Te, La shares edges with 6 Tl, 3 La and 3 Ce, and corners with 6 Tl. Through its 6 Te, Ce shares edges with 6 Tl and 6 La, and corners with 6 Tl.", "The formation energy is relative to hcp Tl, double hcp La, fcc Ce and trigonal Te.", "The magnetic order is undecided, since the lowest states are too close to rank with confidence.", "The magnetic order is in doubt, since the runs that ranked the orders may have filled the orbitals differently.", "The band gap runs from the top of the valence bands at the zone-boundary point k = (0, 0, 0.5) in the minority spin to the bottom of the conduction bands at the zone-boundary point k = (0.5, 0.5, −0.5) in the other. The least direct gap within one spin lies at the zone-boundary point k = (0, 1, 0.5). Here k is in the reciprocal axes of the conventional cell.", "Beside the open 4f shell of trivalent Ce, the gap in r²SCAN+rVV10 usually opens at the 4f levels, and one of this size was typically a third of HSE06's in our tests."]}, "run_times": {"relaxation_and_ground_state": ["The learned potential PET-MAD, first guess at the structure, which DFT may not use (12 atoms): 12 s on 4 vCPUs (Intel Xeon).", "Our DFT code, r²SCAN+rVV10 single point, 4 runs (12 atoms, spin-polarised): from 2.6 min (3×3×3 k-mesh) to 11 min (24 k-points, light settings) on 4 vCPUs (Intel Xeon), summing to 25 min.", "Our DFT code, r²SCAN+rVV10 single point, 6 runs (spin-polarised): from 51 s (12 atoms, 36 k-points, light settings) to 4.3 min (24 atoms, 12 k-points, light settings) on 16 vCPUs, summing to 20 min.", "Our DFT code, r²SCAN+rVV10 relaxation, with its SCF unconverged, 2 runs (spin-polarised): 3.3 min (12 atoms, 45 k-points) and 7.0 min (24 atoms, 48 k-points) on 16 vCPUs (Intel Xeon).", "Our DFT code, r²SCAN+rVV10 relaxation, 2 runs (12 atoms, spin-polarised): 2.4 min (100 k-points, 2 steps) and 14 min (45 k-points, 7 steps) on 16 vCPUs.", "Our DFT code, r²SCAN+rVV10 relaxation (24 atoms, 48 k-points, spin-polarised, 2 steps): 8.0 min on 32 vCPUs (Intel Xeon).", "Our DFT code, r²SCAN+rVV10 single point (12 atoms, 3×3×3 k-mesh, light settings): 12 s on 4 vCPUs (Intel Xeon).", "Our DFT code, r²SCAN+rVV10 single point, 2 runs (24 atoms, 18 k-points, spin-polarised, light settings): 19 to 29 s each on 16 vCPUs (Intel Xeon).", "Our DFT code, r²SCAN+rVV10 single point with band energies, 4 runs (12 atoms, spin-polarised): from 3.5 min (100 k-points, bands at 75 k-points) to 4.5 min (16 k-points, bands at 14 k-points) on 16 vCPUs, summing to 16 min.", "Our DFT code, r²SCAN+rVV10+SOC single point with band energies (12 atoms, 16 k-points, bands at 14 k-points): 4.5 min on 16 vCPUs (Intel Xeon).", "Together these used 24 vCPU-hours."]}}